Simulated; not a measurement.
{"formula": "CsNaZrSe3", "space_group": "Cmcm", "property": "Bader charges", "method": {"name": "r²SCAN+rVV10, with Bader's analysis of the density", "program": "our DFT code", "known_error": "In our tests on over 100 crystals, our DFT code's and VASP's mean charges of an element differed by 0.01 e in the median, and by about 0.3 e at most, in perchlorates, where our DFT code's match a calculation with all the electrons."}, "notes": ["Sites are numbered by element in the order of the structure's list, and are given only where an element's atoms differ by 0.05 e or more.", "A Bader charge is not an oxidation state: in a salt it's usually smaller, and in an alloy it also counts how the atoms share the space.", "Our own script averages the atoms' charges, and gives any maximum of the density on a bond between two like atoms of a non-metal or metalloid to those atoms.", "The remaining notes are on the crystal's structure and ground state.", "The gap in r²SCAN+rVV10 is typically 20 to 30% too narrow, by our tests."], "structure": {"cell": {"a": 7.604, "b": 13.84, "c": 7.332}, "sites": [["Cs", "4c", 0, 0.2409, 0.25], ["Na", "4c", 0, 0.9319, 0.25], ["Zr", "4c", 0, 0.5533, 0.25], ["Se", "4c", 0, 0.7306, 0.25], ["Se", "8e", 0.2653, 0, 0]], "relaxed_in": "r²SCAN+rVV10", "starting_structure": "a calculated one from the Alexandria database"}, "values": {"mean_charges_e": {"Cs": 0.82, "Na": 0.85, "Zr": 1.99, "Se": -1.22}, "charges_of_unlike_sites_e": {"Se1": -1.17, "Se2": -1.24}, "mean_basin_volumes_Å3": {"Cs": 41.4, "Na": 9.6, "Zr": 14.8, "Se": 42.3}}, "ground_state": {"method": "r²SCAN+rVV10", "program": "our DFT code", "energy_above_hull_meV_per_atom": 40, "magnetic_order": "none"}, "run_times": {"this_property": ["Our DFT code, r²SCAN+rVV10 single point with Bader charges (12 atoms, 5×5×5 k-mesh): 57 s on 4 vCPUs (Intel Xeon)."]}}